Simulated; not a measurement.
{"material": "R-3 Mo₃Te₄(11-20) on I4/mcm CuAl₂(101)", "family": "joints between two conductors", "design": {"substrate": "CuAl2", "film": "Mo3Te4", "fit": 1}, "method": "One abrupt interface between two stoichiometric slabs in vacuum, at 0 K, with the film strained to the substrate. Indices are on the axes of each space group's standard setting. Each crystal was relaxed beforehand in r²SCAN+rVV10 in VASP. The learned potential PET-MAD ranked its faces and endings, and with D3 chose the arrangement, and but for magnetic metals and some other magnets set the film's thinning and inner displacements and each slab's far face, which DFT holds as they are. r²SCAN+rVV10 in our DFT code (PAW, 480 eV, dipole correction) relaxed up to 6 Å on each side of the interface, and the same atoms of each slab alone, for up to three pairs of endings. The values are those of the pair with the highest work of separation less the cost of its two cuts, which is the potential's less what the bare slabs gain in DFT.", "check_against_measurements": {"summary": "The works were compared with published values for 30 pairs. The 6 pairs of solid elements, whose values rest on estimated surface energies, were 0.27 J/m² off (root mean square), but the 24 of a metal on a carbide, nitride or boride, mostly measured as liquid drops and then raised by 28% (the median by which the solid metals' calculated surface energies exceed their liquids' measured surface tensions), were 1.3 J/m² too high on average, and their differences hardly beat predicting none (1.15 against 1.26 J/m²). The work functions of 41 faces, nearly all of elements, were 0.31 eV off, and 0.11 eV too low on average. Works between other compounds, and the distance, are unchecked. About a fifth of the library was added after this comparison: most of its magnets, ordered alloys and semimetals, every crystal of over 24 atoms, and those with Pr, Nd or a noble gas.", "properties": {"work of separation": {"bar": "missed, with an error in a change of 1.18 J/m², against a bar of 0.45 and 1.44 for predicting no change", "least_change_taken_as_resolved": "1.45 J/m²"}, "contact potential": {"bar": "missed, with an error in a change of 0.41 eV, against a bar of 0.30 and 0.82 for predicting no change", "least_change_taken_as_resolved": "0.45 eV"}}}, "warnings": ["Nothing tests how far the two crystals would react in time, or whether this interface could be grown. Other faces, endings or oxygen contents can give very different values."], "caution": "Some of these results are doubtful; see the notes after them.", "substrate": {"formula": "CuAl2", "space_group": "I4/mcm", "lattice_lengths_A": [5.99, 5.99, 4.791], "face": "(101)", "cells_in_the_ending": 1, "outer_planes_before_relaxing": "Al, Cu at 0.3 Å, Al at 0.7 Å, Al at 1.9 Å", "on_the_relaxed_bare_face": "each element's outermost atom lies at a depth of 0.0 Å for Al and 0.3 Å for Cu", "bare_work_function_eV": 4.68}, "film": {"formula": "Mo3Te4", "space_group": "R-3", "lattice_lengths_A": [10.278, 10.278, 11.773], "face": "(11-20)", "cells_in_the_ending": 1, "outer_planes_before_relaxing": "Te, Te at 1.3 Å, MoTe at 1.8 Å, Mo₂ at 2.4 Å (the cut goes through a plane of Te₂, and leaves it partly filled, with Te)", "on_the_relaxed_bare_face": "each element's outermost atom lies at a depth of 0.0 Å for Te and 1.6 Å for Mo", "note": "The lattice lengths are the unstrained crystal's, and the bare levels the strained film's.", "bare_work_function_eV": 5.2}, "fit": "2 cells of Mo₃Te₄(11-20) on 6 of CuAl₂(101), with [1-102] along [1-1-1], in 137.8 Å² and 210 atoms; the film is strained by +0.9% and −2.3% in the plane and +1.0% along its normal", "values": {"work_of_separation_J_per_m2": 0.76, "shortest_distance_across_A": 2.48, "contact_potential_eV": 0.52}, "standard_errors": {}, "definitions": {"work_of_separation_J_per_m2": "The energy to part the interface into two relaxed slabs, with the film still strained.", "shortest_distance_across_A": "The shortest distance between an atom of the substrate and one of the film.", "contact_potential_eV": "The film's work function less the substrate's, on the bare faces that join."}, "search": ["the learned potential PET-MAD, with D3's dispersion, relaxed 32 placings, and has a work of separation of 0.87 J/m² for this one", "CuAl₂ ends, before relaxing and in one cell of its face, in Al, Cu at 0.3 Å, Al at 0.7 Å, Al at 1.9 Å", "Mo₃Te₄ ends, before relaxing and in one cell of its face, in Te, Te at 1.3 Å, MoTe at 1.8 Å, Mo₂ at 2.4 Å (the cut goes through a plane of Te₂, and leaves it partly filled, with Te)"], "other_endings": [], "bonding": "shortest distance across 2.48 Å (Te–Cu, the film's atom first); contacts within 1.17 times their covalent radii and 0.7 Å of both atoms' shortest: Te–Cu 4.4 per nm² at 2.48–3.11 Å, Te–Al 5.1 per nm² at 2.57–2.99 Å, Mo–Al 2.2 per nm² at 2.69–2.96 Å, Mo–Cu 1.5 per nm² at 2.89–2.99 Å", "structure": {"cell_A": [[-9.732, 0.0, 0.0], [1.328, -14.163, 0.0], [0.0, 0.0, 43.2]], "symbols": "Al Cu Al Al Cu Al Al Cu Al Al Cu Al Al Cu Al Al Cu Al Al Cu Al Al Cu Al Al Cu Al Al Cu Al Al Cu Al Al Cu Al Al Cu Al Al Cu Al Al Cu Al Al Cu Al Al Cu Al Al Cu Al Al Cu Al Al Cu Al Al Cu Al Al Cu Al Al Cu Al Al Cu Al Al Cu Al Al Cu Al Al Cu Al Al Cu Al Al Cu Al Al Cu Al Al Cu Al Al Cu Al Al Cu Al Al Cu Al Al Cu Al Al Cu Al Al Cu Al Al Cu Al Al Cu Al Al Cu Al Al Cu Al Al Cu Al Te Te Mo Te Mo Mo Te Te Mo Mo Te Mo Te Te Te Te Mo Te Mo Mo Te Te Mo Mo Te Mo Te Te Te Te Mo Te Mo Mo Te Te Mo Mo Te Mo Te Te Te Te Mo Te Mo Mo Te Te Mo Mo Te Mo Te Te Te Te Mo Te Mo Mo Te Te Mo Mo Te Mo Te Te Te Te Mo Te Mo Mo Te Te Mo Mo Te Mo Te Te", "substrate_atoms": 126, "positions_from_the_learned_potential_A": [[-5.09, -5.69, 6.98], [-5.45, -8.08, 7.17], [-3.0, -7.47, 7.55], [-3.07, -4.98, 8.74], [-6.71, -9.08, 9.09], [-5.52, -6.88, 9.45], [-3.15, -7.49, 10.6], [-1.89, -5.28, 10.97], [-5.5, -9.33, 11.29], [-5.53, -6.91, 12.48], [-3.1, -6.22, 12.82], [-3.02, -8.75, 13.16], [-5.54, -9.34, 14.38], [-4.29, -7.17, 14.7], [-1.84, -6.48, 15.0], [-3.07, -8.75, 16.24], [-5.48, -8.12, 16.65], [-4.38, -5.85, 16.88], [-1.79, -6.18, 17.71], [-6.84, -9.03, 18.63], [-4.47, -9.1, 18.74], [-3.91, -0.97, 6.98], [-4.27, -3.36, 7.17], [-1.82, -2.74, 7.55], [-1.89, -0.26, 8.74], [-5.53, -4.36, 9.09], [-4.34, -2.16, 9.45], [-1.97, -2.77, 10.6], [-0.71, -0.56, 10.97], [-4.32, -4.61, 11.29], [-4.35, -2.19, 12.48], [-1.92, -1.5, 12.82], [-1.84, -4.03, 13.16], [-4.37, -4.65, 14.32], [-3.13, -2.44, 14.64], [-0.65, -1.8, 14.98], [-1.84, -3.97, 16.16], [-4.39, -3.36, 16.46], [-3.19, -1.18, 16.8], [-0.74, -1.68, 17.84], [-5.64, -4.33, 18.51], [-3.24, -3.85, 18.52], [-1.4, -10.41, 6.98], [-1.76, -12.8, 7.17], [0.69, -12.19, 7.55], [0.61, -9.7, 8.74], [-3.02, -13.8, 9.09], [-1.84, -11.6, 9.45], [0.54, -12.21, 10.6], [-7.94, -10.01, 10.97], [-1.81, -14.05, 11.29], [-1.84, -11.63, 12.48], [0.59, -10.94, 12.82], [0.67, -13.47, 13.16], [-1.85, -14.07, 14.32], [-0.62, -11.89, 14.64], [-7.94, -11.15, 15.05], [0.63, -13.57, 16.16], [-1.76, -12.83, 16.57], [-0.86, -10.53, 16.64], [-7.23, -11.33, 19.5], [-3.22, -13.81, 18.31], [0.1, -12.16, 18.42], [-0.22, -5.69, 6.98], [-0.59, -8.08, 7.17], [-7.86, -7.47, 7.55], [-7.94, -4.98, 8.74], [-1.84, -9.08, 9.09], [-0.66, -6.88, 9.45], [-8.01, -7.49, 10.6], [-6.76, -5.28, 10.97], [-0.63, -9.33, 11.29], [-0.66, -6.91, 12.48], [-7.96, -6.22, 12.82], [-7.88, -8.75, 13.16], [-0.65, -9.28, 14.27], [0.58, -7.15, 14.7], [-6.7, -6.48, 15.04], [-7.91, -8.68, 16.28], [-0.62, -8.08, 16.67], [-9.0, -5.9, 16.92], [-6.72, -6.54, 18.15], [-1.96, -9.31, 18.49], [0.55, -9.42, 18.62], [-8.77, -0.97, 6.98], [-9.14, -3.36, 7.17], [-6.68, -2.74, 7.55], [-6.76, -0.26, 8.74], [-0.66, -4.36, 9.09], [-9.21, -2.16, 9.45], [-6.83, -2.77, 10.6], [-5.58, -0.56, 10.97], [-9.19, -4.61, 11.29], [-9.22, -2.19, 12.48], [-6.78, -1.5, 12.82], [-6.7, -4.03, 13.16], [-9.22, -4.64, 14.38], [-7.99, -2.45, 14.68], [-5.57, -1.75, 15.0], [-6.78, -4.03, 16.26], [-9.15, -3.38, 16.62], [-7.91, -1.14, 16.92], [-5.65, -1.87, 18.11], [-0.69, -4.14, 18.56], [-8.03, -4.32, 19.07], [-6.27, -10.41, 6.98], [-6.63, -12.8, 7.17], [-4.18, -12.19, 7.55], [-4.25, -9.7, 8.74], [-7.89, -13.8, 9.09], [-6.7, -11.6, 9.45], [-4.33, -12.21, 10.6], [-3.07, -10.01, 10.97], [-6.68, -14.05, 11.29], [-6.71, -11.63, 12.48], [-4.28, -10.94, 12.82], [-4.2, -13.47, 13.16], [-6.72, -14.08, 14.36], [-5.51, -11.86, 14.67], [-3.06, -11.19, 14.99], [-4.27, -13.49, 16.1], [-6.77, -12.83, 16.57], [-5.81, -10.63, 16.92], [-3.29, -11.34, 17.84], [-7.75, -13.76, 18.65], [-5.38, -13.01, 18.68], [-0.13, -5.36, 36.22], [-0.05, -8.85, 35.0], [-1.81, -6.72, 34.54], [-3.48, -4.58, 34.42], [-8.94, -6.43, 33.88], [-0.84, -4.38, 33.69], [-3.53, -8.27, 33.08], [-7.88, -4.06, 33.06], [-0.88, -7.95, 32.42], [-2.52, -5.85, 32.17], [-7.92, -7.83, 31.75], [0.15, -5.54, 31.51], [-1.65, -3.45, 31.18], [-5.09, -5.27, 31.07], [-1.44, -7.03, 29.86], [-4.87, -8.85, 29.75], [-6.68, -6.75, 29.41], [-8.3, -4.47, 29.21], [-4.01, -6.44, 28.77], [-5.66, -4.34, 28.52], [-8.37, -8.25, 27.88], [-3.01, -4.05, 27.87], [-5.72, -7.96, 27.23], [-7.36, -5.86, 26.98], [-3.09, -7.83, 26.53], [-4.71, -5.55, 26.33], [-6.51, -3.45, 26.0], [-0.21, -5.28, 25.89], [-6.39, -6.98, 24.66], [0.03, -8.85, 24.47], [-1.79, -6.77, 24.3], [-3.41, -4.32, 24.23], [-8.94, -6.47, 23.38], [-0.79, -4.37, 23.35], [-3.64, -8.27, 22.96], [-8.0, -4.13, 22.26], [-1.03, -7.92, 22.05], [-2.71, -5.8, 22.12], [-8.19, -7.66, 20.83], [-0.26, -5.59, 21.0], [-1.96, -3.42, 20.88], [-2.71, -7.22, 19.89], [0.53, -12.44, 36.22], [-0.72, -1.77, 35.0], [-1.15, -13.81, 34.54], [-2.81, -11.67, 34.42], [-8.27, -13.51, 33.88], [-0.18, -11.46, 33.69], [-4.2, -1.18, 33.08], [-7.21, -11.14, 33.06], [-1.54, -0.87, 32.42], [-1.86, -12.93, 32.17], [-8.58, -0.75, 31.75], [0.81, -12.62, 31.51], [-0.99, -10.53, 31.18], [-4.43, -12.35, 31.07], [-0.78, -14.11, 29.86], [-5.54, -1.76, 29.75], [-6.01, -13.83, 29.41], [-7.63, -11.55, 29.21], [-3.35, -13.52, 28.77], [-4.99, -11.42, 28.52], [-9.04, -1.17, 27.88], [-2.35, -11.13, 27.87], [-6.38, -0.88, 27.23], [-6.7, -12.94, 26.98], [-3.75, -0.75, 26.53], [-4.04, -12.63, 26.33], [-5.84, -10.53, 26.0], [0.45, -12.37, 25.89], [-5.67, -14.09, 24.67], [-0.57, -1.76, 24.53], [-1.12, -13.86, 24.28], [-2.78, -11.5, 24.11], [-8.21, -13.53, 23.42], [-0.12, -11.46, 23.33], [-4.28, -1.19, 22.83], [-7.25, -11.15, 22.35], [-1.58, -0.89, 22.11], [-1.96, -12.97, 22.0], [-8.75, -0.71, 21.02], [0.56, -12.68, 21.02], [-1.26, -10.55, 20.85], [-2.56, -0.15, 19.74]], "relaxed_positions_A": [[-5.09, -5.69, 6.98], [-5.45, -8.08, 7.17], [-3.0, -7.47, 7.55], [-3.07, -4.98, 8.74], [-6.71, -9.08, 9.09], [-5.52, -6.88, 9.45], [-3.15, -7.49, 10.6], [-1.89, -5.28, 10.97], [-5.5, -9.33, 11.29], [-5.53, -6.91, 12.48], [-3.1, -6.22, 12.82], [-3.02, -8.75, 13.16], [-5.53, -9.34, 14.37], [-4.29, -7.16, 14.69], [-1.83, -6.46, 15.02], [-3.03, -8.77, 16.25], [-5.41, -8.13, 16.67], [-4.34, -5.82, 16.84], [-1.76, -6.14, 17.73], [-6.76, -9.06, 18.54], [-4.41, -9.19, 18.78], [-3.91, -0.97, 6.98], [-4.27, -3.36, 7.17], [-1.82, -2.74, 7.55], [-1.89, -0.26, 8.74], [-5.53, -4.36, 9.09], [-4.34, -2.16, 9.45], [-1.97, -2.77, 10.6], [-0.71, -0.56, 10.97], [-4.32, -4.61, 11.29], [-4.35, -2.19, 12.48], [-1.92, -1.5, 12.82], [-1.84, -4.03, 13.16], [-4.36, -4.64, 14.3], [-3.11, -2.43, 14.64], [-0.65, -1.78, 14.99], [-1.81, -3.95, 16.17], [-4.38, -3.36, 16.44], [-3.15, -1.18, 16.79], [-0.69, -1.66, 17.85], [-5.62, -4.29, 18.45], [-3.21, -3.73, 18.52], [-1.4, -10.41, 6.98], [-1.76, -12.8, 7.17], [0.69, -12.19, 7.55], [0.61, -9.7, 8.74], [-3.02, -13.8, 9.09], [-1.84, -11.6, 9.45], [0.54, -12.21, 10.6], [-7.94, -10.01, 10.97], [-1.81, -14.05, 11.29], [-1.84, -11.63, 12.48], [0.59, -10.94, 12.82], [0.67, -13.47, 13.16], [-1.85, -14.05, 14.33], [-0.6, -11.87, 14.64], [-7.9, -11.16, 15.06], [0.68, -13.54, 16.19], [-1.7, -12.82, 16.58], [-0.7, -10.52, 16.68], [-7.11, -11.29, 19.6], [-3.12, -13.8, 18.34], [0.22, -12.09, 18.46], [-0.22, -5.69, 6.98], [-0.59, -8.08, 7.17], [-7.86, -7.47, 7.55], [-7.94, -4.98, 8.74], [-1.84, -9.08, 9.09], [-0.66, -6.88, 9.45], [-8.01, -7.49, 10.6], [-6.76, -5.28, 10.97], [-0.63, -9.33, 11.29], [-0.66, -6.91, 12.48], [-7.96, -6.22, 12.82], [-7.88, -8.75, 13.16], [-0.67, -9.28, 14.3], [0.6, -7.15, 14.71], [-6.7, -6.5, 15.05], [-7.89, -8.71, 16.28], [-0.6, -8.05, 16.69], [-8.99, -5.88, 16.94], [-6.68, -6.52, 18.06], [-1.9, -9.32, 18.52], [0.62, -9.33, 18.68], [-8.77, -0.97, 6.98], [-9.14, -3.36, 7.17], [-6.68, -2.74, 7.55], [-6.76, -0.26, 8.74], [-0.66, -4.36, 9.09], [-9.21, -2.16, 9.45], [-6.83, -2.77, 10.6], [-5.58, -0.56, 10.97], [-9.19, -4.61, 11.29], [-9.22, -2.19, 12.48], [-6.78, -1.5, 12.82], [-6.7, -4.03, 13.16], [-9.23, -4.63, 14.39], [-7.98, -2.44, 14.69], [-5.56, -1.73, 15.01], [-6.76, -4.03, 16.25], [-9.12, -3.35, 16.63], [-7.87, -1.14, 16.94], [-5.57, -1.82, 18.12], [-0.63, -4.14, 18.59], [-7.98, -4.44, 19.2], [-6.27, -10.41, 6.98], [-6.63, -12.8, 7.17], [-4.18, -12.19, 7.55], [-4.25, -9.7, 8.74], [-7.89, -13.8, 9.09], [-6.7, -11.6, 9.45], [-4.33, -12.21, 10.6], [-3.07, -10.01, 10.97], [-6.68, -14.05, 11.29], [-6.71, -11.63, 12.48], [-4.28, -10.94, 12.82], [-4.2, -13.47, 13.16], [-6.72, -14.06, 14.37], [-5.49, -11.88, 14.67], [-3.04, -11.18, 15.01], [-4.22, -13.49, 16.15], [-6.71, -12.83, 16.6], [-5.64, -10.65, 16.86], [-3.2, -11.35, 17.87], [-7.68, -13.73, 18.7], [-5.3, -13.07, 18.74], [-0.16, -5.34, 36.27], [-0.09, -8.84, 35.05], [-1.85, -6.71, 34.59], [-3.51, -4.57, 34.47], [-8.97, -6.41, 33.93], [-0.87, -4.36, 33.74], [-3.57, -8.25, 33.13], [-7.91, -4.04, 33.1], [-0.91, -7.94, 32.47], [-2.56, -5.84, 32.22], [-7.95, -7.82, 31.8], [0.11, -5.53, 31.56], [-1.68, -3.43, 31.22], [-5.13, -5.25, 31.11], [-1.47, -7.02, 29.91], [-4.91, -8.83, 29.8], [-6.71, -6.73, 29.46], [-8.33, -4.46, 29.26], [-4.05, -6.42, 28.82], [-5.69, -4.33, 28.56], [-8.41, -8.23, 27.93], [-3.05, -4.04, 27.91], [-5.76, -7.94, 27.28], [-7.4, -5.85, 27.03], [-3.12, -7.81, 26.58], [-4.74, -5.54, 26.38], [-6.54, -3.44, 26.05], [-0.25, -5.27, 25.94], [-6.41, -6.96, 24.71], [-0.04, -8.85, 24.52], [-1.83, -6.73, 24.33], [-3.46, -4.35, 24.23], [-8.99, -6.47, 23.45], [-0.84, -4.35, 23.39], [-3.69, -8.23, 22.97], [-8.01, -4.14, 22.37], [-1.06, -7.93, 22.09], [-2.73, -5.81, 22.12], [-8.2, -7.68, 20.93], [-0.26, -5.6, 21.05], [-1.98, -3.45, 20.93], [-2.66, -7.2, 19.89], [0.5, -12.43, 36.27], [-0.75, -1.76, 35.05], [-1.18, -13.79, 34.59], [-2.85, -11.65, 34.47], [-8.31, -13.49, 33.93], [-0.21, -11.44, 33.74], [-4.23, -1.17, 33.13], [-7.25, -11.12, 33.1], [-1.58, -0.86, 32.47], [-1.9, -12.92, 32.22], [-8.61, -0.74, 31.8], [0.78, -12.61, 31.56], [-1.02, -10.52, 31.22], [-4.46, -12.33, 31.11], [-0.81, -14.1, 29.91], [-5.57, -1.75, 29.8], [-6.05, -13.82, 29.46], [-7.67, -11.54, 29.26], [-3.38, -13.5, 28.82], [-5.03, -11.41, 28.56], [-9.07, -1.15, 27.93], [-2.38, -11.12, 27.91], [-6.42, -0.86, 27.28], [-6.73, -12.93, 27.03], [-3.79, -0.73, 26.58], [-4.08, -12.62, 26.38], [-5.88, -10.52, 26.05], [0.42, -12.35, 25.94], [-5.7, -14.08, 24.72], [-0.64, -1.75, 24.57], [-1.15, -13.83, 24.29], [-2.83, -11.54, 24.09], [-8.24, -13.53, 23.49], [-0.16, -11.45, 23.38], [-4.31, -1.13, 22.83], [-7.25, -11.14, 22.49], [-1.61, -0.88, 22.12], [-1.94, -12.96, 21.99], [-8.75, -0.72, 21.12], [0.59, -12.65, 21.07], [-1.26, -10.55, 20.9], [-2.44, -0.1, 19.72]], "largest_force_eV_per_A": 0.073}, "notes_on_the_results": {"warnings": ["The joined cell has rearranged, moving an atom of Al in CuAl₂ by 1.7 Å and an atom of Te in Mo₃Te₄ by 1.3 Å, and another search could end elsewhere."]}, "run_times": ["structure search with the learned potential PET-MAD and D3 (210 atoms): 378 s on 16 vCPUs (AMD EPYC).", "r²SCAN+rVV10 relaxation of a slab in our DFT code, 3 runs (84 to 210 atoms): 216 to 1,340 s each on 16 vCPUs (Intel Xeon).", "r²SCAN+rVV10 single point of a slab in our DFT code, 3 runs (84 to 210 atoms): 90 to 717 s each on 16 vCPUs (Intel Xeon)."]}